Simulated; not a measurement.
{"series": "Splitting the dimer of M(OtBu)3, in the gas", "what_changes": "the central atom, M", "about": "These values are gathered from the members' own records, and the series may have further members that aren't given here. A pair of members is compared in the methods that have both. The methods disagree on it if two put it in opposite orders, each by more than any stated margin, and it's otherwise too close to tell if one is within that margin. Signs are counted likewise. A percentage is null where the mean size is within the margin. Agreement between methods doesn't show that they're right.", "quantities": [{"quantity": "the reaction's enthalpy at 298 K, in kJ/mol", "methods_and_checks": ["Single points, in Gaussian bases, on PBE0-D3(BJ) structures, with shared vibrational and spin–orbit terms. CCSD(T) is in a triple-zeta basis, with MP2's correction to quadruple zeta. A member may never have been made. The check that follows covers only the members that are marked as within it. On 20 measured enthalpies of splitting dimers (halides of Li, Na, K, Al, Ga, In, Sn and Fe, and Al2Me6), ωB97M-V is off by a mean of 5 kJ/mol (3.1%), and passes the marks that were set beforehand."], "members": [{"member": "Sc(OtBu)3", "note": "The dimer is bridged by 2 OtBu.", "ωB97M-V": 304.5, "PBE0-D3(BJ)": 297.0, "r²SCAN-D4": 287.0, "ωB97M(2)": 305.0}, {"member": "Y(OtBu)3", "note": "The dimer is bridged by 2 OtBu.", "ωB97M-V": 302.6, "PBE0-D3(BJ)": 294.0, "r²SCAN-D4": 291.5, "ωB97M(2)": 300.4}, {"member": "La(OtBu)3", "note": "The dimer is bridged by 2 OtBu.", "ωB97M-V": 245.3, "PBE0-D3(BJ)": 229.8, "r²SCAN-D4": 219.2, "ωB97M(2)": 247.3}, {"member": "Lu(OtBu)3", "note": "The dimer is bridged by 2 OtBu.", "ωB97M-V": 333.6, "PBE0-D3(BJ)": 324.0, "r²SCAN-D4": 329.7, "ωB97M(2)": 334.0}, {"member": "B(OtBu)3", "note": "The lowest dimer found is a loose pair, with no bonded bridge.", "ωB97M-V": 30.1, "PBE0-D3(BJ)": 26.8, "r²SCAN-D4": 23.7, "ωB97M(2)": 24.7}, {"member": "Al(OtBu)3", "note": "The dimer is bridged by 2 OtBu.", "ωB97M-V": 289.0, "PBE0-D3(BJ)": 281.8, "r²SCAN-D4": 278.2, "ωB97M(2)": 271.3}, {"member": "Ga(OtBu)3", "note": "The dimer is bridged by 2 OtBu.", "ωB97M-V": 211.8, "PBE0-D3(BJ)": 196.4, "r²SCAN-D4": 193.8, "ωB97M(2)": 196.2}, {"member": "In(OtBu)3", "note": "The dimer is bridged by 2 OtBu.", "ωB97M-V": 248.1, "PBE0-D3(BJ)": 229.7, "r²SCAN-D4": 226.6, "ωB97M(2)": 236.1}, {"member": "Sb(OtBu)3", "note": "The lowest dimer found is a loose pair, with no bonded bridge.", "ωB97M-V": 43.4, "PBE0-D3(BJ)": 39.2, "r²SCAN-D4": 33.2, "ωB97M(2)": 36.8}, {"member": "Bi(OtBu)3", "note": "The dimer is bridged by 2 OtBu.", "ωB97M-V": 73.5, "PBE0-D3(BJ)": 67.3, "r²SCAN-D4": 59.5, "ωB97M(2)": 65.9}], "agreement": {"margin": 4.0, "all methods": {"on_each_member's_sign": {"agree": 10, "disagree": 0}, "on_each_pair's_order": {"agree": 43, "disagree": 2}}, "PBE0-D3(BJ) against ωB97M-V": {"on_each_member's_sign": {"agree": 10, "disagree": 0}, "on_each_pair's_order": {"agree": 43, "disagree": 0, "too_close_to_tell": 2}, "mean_difference": -9.59, "mean_absolute_difference_as_percent_of_the_mean_size": 4.6, "mean_absolute_difference_in_changes_between_members_as_percent_of_their_mean_size": 4.5}, "r²SCAN-D4 against ωB97M-V": {"on_each_member's_sign": {"agree": 10, "disagree": 0}, "on_each_pair's_order": {"agree": 43, "disagree": 0, "too_close_to_tell": 2}, "mean_difference": -14.0, "mean_absolute_difference_as_percent_of_the_mean_size": 6.7, "mean_absolute_difference_in_changes_between_members_as_percent_of_their_mean_size": 6.2}, "ωB97M(2) against ωB97M-V": {"on_each_member's_sign": {"agree": 10, "disagree": 0}, "on_each_pair's_order": {"agree": 43, "disagree": 0, "too_close_to_tell": 2}, "mean_difference": -6.42, "mean_absolute_difference_as_percent_of_the_mean_size": 3.4, "mean_absolute_difference_in_changes_between_members_as_percent_of_their_mean_size": 6.2}}}]}